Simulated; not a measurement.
{"formula": "Mg2NiF6", "space_group": "P4_2/mnm", "property": "band gap", "method": {"name": "HSE06, without phonons or spin–orbit coupling", "program": "dft", "known_error": "In our tests on 44 magnetic insulators of 3d metals, HSE06 missed the measured gap, mostly an edge of absorption, by 0.7 eV on average, and was usually too wide."}, "notes": ["Whether the gap is direct is judged in the zone of the magnetic cell, which is twice as large as the crystal's primitive cell and folds its bands.", "Excitations within a partly filled d shell can absorb light far below this gap.", "The remaining notes are on the crystal's structure and ground state.", "r²SCAN+U can choose the wrong magnetic order, or give one to a crystal that really has none."], "values": {"band_gap_eV": 6.64, "gap_type": "direct", "least_direct_gap_eV": 6.64, "sizes_of_the_largest_moments_within_atomic_spheres_μB": {"Ni": 1.77}}, "structure": {"cell": {"a": 4.638, "c": 9.166}, "sites": [["Mg", "4e", 0, 0, 0.3331], ["Ni", "2a", 0, 0, 0], ["F", "4f", 0.3051, 0.3051, 0], ["F", "8j", 0.3019, 0.3019, 0.3315]], "relaxed_in": "r²SCAN+U (U = 2.4 eV on Ni)", "starting_structure": "a calculated one from the Alexandria database"}, "ground_state": {"method": "r²SCAN+U", "program": "dft", "energy_above_hull_meV_per_atom": 2, "band_gap_eV": 5.53, "magnetic_order": "antiferromagnetic"}, "run_times": {"this_property": ["HSE06 single point with band energies (36 atoms, 12 k-points, bands at 7 k-points, spin-polarised): 2.3 min on 16 vCPUs (AMD EPYC)."]}}